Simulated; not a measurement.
{"formula": "Ti2CCl2", "space_group": "R-3m", "property": "band gap", "method": {"name": "HSE06, without phonons or spin–orbit coupling", "program": "dft", "known_error": "In our tests HSE06 closed several narrow gaps, of up to 0.3 eV, and an optical one of 0.75 eV. A zero can also be false where the real crystal has a lower symmetry."}, "notes": ["The calculation keeps the crystal's symmetry, so it could miss a gap that needs orbitals or charges to order, or atoms to pair."], "structure": {"cell": {"a": 3.215, "c": 25.881}, "sites": [["Ti", "6c", 0, 0, 0.3753], ["C", "3a", 0, 0, 0], ["Cl", "6c", 0, 0, 0.2269]], "relaxed_in": "r²SCAN+rVV10", "starting_structure": "a calculated one from the Alexandria database"}, "values": {"band_gap_eV": 0.0}, "ground_state": {"method": "r²SCAN+rVV10", "program": "dft", "energy_above_hull_meV_per_atom": 0, "band_gap_eV": 0.0, "magnetic_order": "none"}, "run_times": {"this_property": ["HSE06 single point with band energies (5 atoms, 432 k-points, bands at 8 k-points): 37 s on 16 vCPUs (Intel Xeon).", "HSE06 single point (5 atoms, 432 k-points): 11 s on 16 vCPUs (Intel Xeon).", "Together these used 13 vCPU-minutes."]}}